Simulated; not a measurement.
{"formula": "KTlSeO3", "space_group": "P-3m1", "property": "effective masses", "method": {"name": "r²SCAN without spin–orbit coupling or phonons, as the bare bands' conductivity masses, averaged over each edge's carriers at 300 K", "program": "The DFT code and BoltzTraP2 26.3.1", "known_error": "Without spin–orbit coupling, masses in compounds of Tl, Pb, Bi, Po or At can be far off, and in our tests on two lead chalcogenides were about four times the measured ones or more."}, "notes": ["A carrier's mass is the harmonic mean over directions.", "The distance to the next band is the least at one k-point, among the states within 0.1 eV of the edge.", "Spin–orbit coupling on its heavy atoms can change the masses markedly.", "The remaining notes are on the crystal's structure and ground state.", "The gap in r²SCAN is typically 20 to 30% too narrow, by our tests.", "With spin–orbit coupling a gap in r²SCAN is usually too narrow, so it needn't be nearer the real one than the gap without."], "structure": {"cell": {"a": 6.178, "c": 7.095}, "sites": [["K", "1a", 0, 0, 0], ["K", "1b", 0, 0, 0.5], ["Tl", "2d", "1/3", "2/3", 0.1437], ["Se", "2d", "1/3", "2/3", 0.6643], ["O", "6i", 0.1904, 0.8096, 0.7674]], "relaxed_in": "r²SCAN", "starting_structure": "a guess, made by putting other elements into another crystal's structure, and relaxing or resizing it with learned potentials"}, "values": {"electron_mass_mₑ": 0.74, "electron_masses_by_direction_mₑ": {"in the ab plane": 0.8, "along c": 0.65}, "electron_density_of_states_mass_mₑ": 1.7, "effective_density_of_conduction_states_at_300_K_per_cm3": 5.6e+19, "conduction_bottom_at": "M", "distance_to_the_next_conduction_band_eV": 0.64, "hole_mass_mₑ": 1.5, "hole_masses_by_direction_mₑ": {"in the ab plane": 11, "along c": 0.57}, "hole_density_of_states_mass_mₑ": 6.3, "effective_density_of_valence_states_at_300_K_per_cm3": 4e+20, "valence_top_at": "M", "distance_to_the_next_valence_band_eV": 0.02}, "ground_state": {"method": "r²SCAN", "program": "dft", "energy_above_hull_meV_per_atom": 6, "magnetic_order": "none"}, "run_times": {"this_property": ["r²SCAN single point with band energies, 3 runs (12 atoms, 4×4×4 k-mesh): from 13 s (bands at 38 k-points) to 15 s (bands at 4 k-points) on 4 vCPUs (Intel Xeon), summing to 42 s.", "r²SCAN single point with band energies, 4 runs (12 atoms, 4×4×4 k-mesh): from 11 s (bands at 164 k-points) to 20 s (bands at 320 k-points) on 16 vCPUs (Intel Xeon), summing to 63 s.", "BoltzTraP2, band interpolation and Boltzmann transport (12 atoms, 3 bands, 434 irreducible k-points): 14 s on 4 vCPUs (AMD EPYC).", "Together these used 21 vCPU-minutes."]}}